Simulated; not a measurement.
{"material": "amorphous SiO₂/largely crystalline HfO₂ with an oxide layer of 50% In and 50% Nb, at 10.9×10¹⁴ cations/cm²", "family": "thinner and thicker dipole layers between amorphous silica and largely crystalline hafnia", "design": {"dopant": "Nb", "codopant": "In", "share": 50, "cations": 12}, "added_cations_1e14_per_cm2": {"In": 5.44, "Nb": 5.44}, "method": "Learned potentials made this structure. NEP89 quenched the two films, and PET-MAD relaxed them, and then, with every mass set to 25 u, melted the middle of the stack at 5000 K, held it at 3200 K for 4.5 ps, cooled it to 1400 K in 9 ps and then to 100 K, and relaxed it. r²SCAN at 500 eV (PAW, Γ point, dipole correction) then relaxed it for up to 12 steps, towards 0.12 eV/Å. Atoms tagged 0 stayed where the potentials put them, and those tagged 2 moved as one body. The undoped stacks' and crystalline oxides' values were calculated beforehand in the DFT code, with the same PAW files. A threshold shift is the vacuum step of a blank, which is the same stack with a layer of HfO₂, less this stack's. The blank's layer has as many cations as this one. What HSE06 adds to the blank is taken from a blank with eight. No cell was tested for whether bonds still join the silica to the hafnia.", "check_against_measurements": "At this dose the method failed its check. With La, Al and Y, mean shifts from the blank were 0.37 V off, where predicting no shift gives 0.29, though the three came out in the measured order. From the stack with no layer, which wasn't the check's zero, they were 0.20 V off. The measured values were interpolated or scaled from other doses, and the other elements and quantities are unchecked at this one. No measured shift was compared for In. No measured shift was compared for Nb.", "limits": "There is no silicon channel, gate metal or fixed charge, and the layer was put at the interface by hand. The potentials have no explicit long-range electrostatics. PET-MAD's energies favour large dipoles more than r²SCAN's do, so it probably exaggerates differences between layers. The slab's free faces can set its gap. The melt's height is fixed by an assumed volume for each oxide, which the added thickness mostly repeats.", "note": "This is one small glass. Its step scatters from glass to glass by 0.6 to 1.2 V, depending on the layer, so only the mean of many is a prediction. A state's shares are as the DFT code divides it among the atoms, and another division would give other shares.", "zero_of_the_shifts": "The blank only adds HfO₂ to HfO₂, which should shift nothing, yet its vacuum step lies 0.41 ± 0.05 V from that of the stack with no layer, for an unknown cause. So the zero of these shifts is unsure by about that much, and those from the blank were mostly more negative than the measured ones. This layer's mean shift is negative from the blank and positive from the stack with no layer, so the calculation doesn't show which way it moves a threshold.", "threshold_shift_of_all_cells_V": {"mean": -0.185, "standard_error": 0.071, "cells": 127, "mean_from_the_stack_with_no_layer": 0.226}, "r2SCAN": {"vacuum_step_hafnia_less_silica_eV": -0.238, "slab_gap_eV": 2.624, "highest_filled_state_shares": {"Si": 0.0, "O": 0.94, "Hf": 0.06, "Nb": 0.0, "In": 0.0}, "lowest_empty_state_shares": {"Si": 0.01, "O": 0.41, "Hf": 0.03, "Nb": 0.38, "In": 0.17}, "threshold_shift_V": -1.907, "largest_force_left_eV_per_angstrom": 0.099, "dopants": {"In": {"effective_coordination_number": 4.62, "oxygen_bond_angstrom": 2.124, "share_of_its_oxygens_on_Si": 0.16, "share_of_its_oxygens_on_Hf": 0.32}, "Nb": {"effective_coordination_number": 3.85, "oxygen_bond_angstrom": 1.868, "share_of_its_oxygens_on_Si": 0.13, "share_of_its_oxygens_on_Hf": 0.35}}, "Si_O_Si_bridges": 45, "oxygens_on_one_Si": 6, "O_O_bonds": 0}, "structure_from_the_learned_potentials": {"cell_angstrom": [10.5, 10.5, 31.0], "elements": "Si O O Si O O Si O O O O O O O O O O O Si Si O Si O O O O Si Si O O Si O O Si Si O Si O Si Si O O O O Si Si O O O O O O O Si Si O O O Si Si Si O O Si O O O Si O O O Si O Hf Hf O Hf O O O Hf O O Hf O O O O O O Hf Hf Hf O O O O Hf O Hf Hf O O Hf Hf O O Hf O Hf Hf O Hf O Hf O Hf O O O O O Hf O O Hf O O O Hf O O O O O O O O O O O Hf O Hf Nb O O In O In O O O O O Nb O In O O In O O O O O O O In Nb O Nb Nb O O O In O Nb O", "tags": "110110010111001001101111011001000100010100000111100100100011011010001010111222122112212221121211222211121221122221121111221122121121211221221112111111111111111111111111111111111111", "positions_angstrom": [[4.116, 9.81, 11.629], [3.54, 6.534, 10.055], [6.627, 9.704, 5.521], [9.434, 0.48, 10.577], [8.526, 0.884, 17.403], [6.718, 4.893, 7.714], [4.509, 2.993, 8.428], [5.881, 2.94, 9.296], [7.6, 8.615, 7.812], [8.306, 0.342, 11.778], [4.135, 5.903, 12.819], [6.754, 9.005, 10.466], [5.556, 5.339, 5.377], [1.045, 4.351, 6.038], [4.075, 9.828, 10.013], [8.348, 3.036, 8.378], [1.243, 9.675, 5.652], [7.4, 6.106, 12.816], [0.562, 5.966, 11.043], [0.204, 8.68, 6.428], [3.668, 8.289, 12.105], [7.069, 9.756, 11.896], [3.09, 0.385, 12.244], [0.846, 7.206, 10.014], [4.457, 6.346, 7.497], [7.588, 4.714, 10.337], [3.298, 6.704, 11.665], [7.862, 9.688, 6.597], [9.864, 2.401, 6.341], [0.715, 4.472, 10.46], [4.021, 10.445, 8.537], [7.293, 3.114, 5.929], [2.915, 6.08, 5.404], [0.764, 2.94, 9.974], [3.371, 5.82, 8.56], [4.822, 3.277, 6.848], [7.117, 3.914, 8.958], [8.546, 10.489, 9.321], [1.555, 5.878, 6.294], [8.229, 5.067, 11.837], [3.652, 4.265, 8.977], [3.831, 10.454, 5.417], [1.917, 5.953, 7.875], [3.85, 1.557, 8.627], [6.113, 4.17, 6.376], [2.421, 1.853, 12.198], [3.3, 5.485, 15.45], [8.715, 7.592, 14.931], [5.559, 10.256, 12.249], [1.891, 1.73, 6.27], [5.171, 9.845, 7.556], [2.035, 2.228, 10.682], [8.015, 0.734, 7.086], [0.844, 2.901, 6.774], [7.457, 7.362, 13.853], [9.223, 9.119, 5.919], [2.683, 10.059, 7.702], [0.941, 3.118, 8.388], [0.026, 8.518, 9.585], [7.885, 8.997, 9.328], [2.395, 0.167, 6.215], [1.772, 6.279, 12.086], [7.566, 8.729, 13.001], [8.362, 2.306, 6.907], [0.166, 9.856, 10.561], [4.749, 7.971, 5.498], [0.517, 7.113, 6.036], [4.431, 6.442, 5.883], [9.017, 7.966, 9.804], [0.293, 8.938, 8.035], [10.01, 1.979, 10.415], [5.069, 9.499, 5.956], [1.446, 3.255, 17.508], [6.58, 2.098, 21.579], [9.11, 0.254, 20.29], [3.62, 9.099, 23.803], [4.738, 7.35, 24.092], [6.103, 0.347, 25.564], [0.005, 8.844, 19.724], [3.619, 5.604, 23.804], [4.736, 0.349, 24.089], [10.181, 5.671, 19.987], [5.568, 6.993, 17.496], [7.401, 9.093, 25.193], [3.62, 2.101, 23.802], [10.143, 7.424, 21.912], [8.871, 5.596, 23.804], [6.147, 2.093, 23.606], [8.546, 0.343, 25.615], [9.497, 10.463, 14.6], [8.938, 7.314, 20.102], [2.153, 9.097, 25.197], [1.113, 5.389, 21.477], [3.296, 3.851, 25.616], [6.566, 9.632, 16.834], [4.982, 3.927, 21.96], [8.545, 3.842, 25.614], [4.735, 3.852, 24.09], [8.55, 7.345, 25.621], [7.398, 2.092, 25.19], [4.054, 0.396, 19.883], [2.97, 10.346, 17.983], [1.236, 1.005, 16.258], [2.15, 2.1, 25.192], [3.579, 7.33, 20.242], [0.854, 3.85, 25.566], [8.872, 9.093, 23.803], [1.026, 8.934, 21.559], [4.965, 7.446, 21.862], [9.99, 7.345, 24.095], [9.986, 3.844, 24.09], [0.901, 9.088, 23.613], [7.401, 5.594, 25.193], [10.298, 0.083, 21.848], [6.406, 9.095, 21.429], [3.302, 7.352, 25.623], [8.922, 4.033, 20.357], [5.255, 2.166, 20.132], [8.618, 7.109, 18.023], [4.952, 0.18, 21.776], [6.149, 9.091, 23.609], [6.108, 7.345, 25.566], [3.703, 3.761, 20.304], [10.391, 8.579, 16.694], [6.104, 3.848, 25.564], [2.15, 5.6, 25.196], [2.699, 9.433, 20.528], [0.897, 2.093, 23.608], [7.469, 3.942, 21.787], [3.024, 1.898, 17.396], [6.148, 5.595, 23.608], [7.489, 7.31, 21.572], [0.898, 5.594, 23.61], [10.129, 3.99, 21.928], [9.362, 3.66, 18.351], [3.296, 0.351, 25.614], [8.87, 2.092, 23.8], [2.444, 5.512, 19.743], [0.859, 7.344, 25.571], [0.855, 0.349, 25.565], [7.908, 9.165, 19.898], [6.285, 5.617, 21.531], [4.017, 4.006, 18.045], [9.986, 0.344, 24.091], [9.454, 6.524, 16.504], [0.06, 1.113, 18.973], [6.855, 1.781, 15.276], [5.978, 5.062, 18.192], [3.325, 3.041, 12.81], [8.588, 9.475, 16.242], [9.707, 2.648, 15.533], [9.599, 5.953, 11.68], [8.233, 2.086, 20.208], [2.869, 1.998, 19.47], [2.974, 7.596, 18.236], [4.966, 8.696, 17.392], [2.32, 3.858, 21.64], [7.78, 3.607, 14.634], [3.577, 2.649, 15.559], [2.199, 7.19, 21.656], [4.221, 7.159, 14.509], [5.733, 4.158, 14.461], [0.647, 5.916, 16.776], [8.401, 5.123, 15.901], [7.536, 0.275, 21.766], [6.176, 7.358, 14.782], [4.983, 1.064, 17.769], [5.097, 9.02, 19.514], [1.362, 9.058, 18.039], [3.968, 3.998, 14.367], [6.788, 3.284, 17.577], [6.717, 1.534, 17.062], [0.194, 1.278, 14.737], [7.52, 5.48, 19.76], [4.925, 5.648, 19.99], [3.912, 8.676, 15.866], [2.462, 5.407, 17.583], [8.425, 3.727, 12.714], [10.281, 2.331, 17.614], [1.066, 1.698, 13.114]]}, "structure_after_r2SCAN": {"cell_angstrom": [10.5, 10.5, 31.0], "elements": "Si O O Si O O Si O O O O O O O O O O O Si Si O Si O O O O Si Si O O Si O O Si Si O Si O Si Si O O O O Si Si O O O O O O O Si Si O O O Si Si Si O O Si O O O Si O O O Si O Hf Hf O Hf O O O Hf O O Hf O O O O O O Hf Hf Hf O O O O Hf O Hf Hf O O Hf Hf O O Hf O Hf Hf O Hf O Hf O Hf O O O O O Hf O O Hf O O O Hf O O O O O O O O O O O Hf O Hf Nb O O In O In O O O O O Nb O In O O In O O O O O O O In Nb O Nb Nb O O O In O Nb O", "tags": "110110010111001001101111011001000100010100000111100100100011011010001010111222122112212221121211222211121221122221121111221122121121211221221112111111111111111111111111111111111111", "positions_angstrom": [[4.136, 9.768, 11.616], [3.54, 6.559, 10.015], [6.627, 9.704, 5.521], [9.443, 0.477, 10.57], [8.5, 0.664, 17.246], [6.718, 4.893, 7.714], [4.509, 2.993, 8.428], [5.879, 2.944, 9.296], [7.6, 8.615, 7.812], [8.3, 0.336, 11.753], [4.192, 5.799, 12.69], [6.735, 9.042, 10.42], [5.556, 5.339, 5.377], [1.045, 4.351, 6.038], [4.081, 9.811, 10.0], [8.348, 3.036, 8.378], [1.243, 9.675, 5.652], [7.367, 6.047, 12.67], [0.599, 5.939, 11.046], [0.204, 8.68, 6.428], [3.728, 8.24, 12.078], [7.062, 9.752, 11.87], [3.069, 0.302, 12.222], [0.834, 7.182, 10.002], [4.457, 6.346, 7.497], [7.618, 4.726, 10.283], [3.338, 6.672, 11.627], [7.862, 9.688, 6.597], [9.864, 2.401, 6.341], [0.801, 4.432, 10.499], [4.021, 10.445, 8.537], [7.293, 3.114, 5.929], [2.915, 6.08, 5.404], [0.781, 2.912, 9.967], [3.371, 5.82, 8.56], [4.822, 3.277, 6.848], [7.117, 3.914, 8.958], [8.575, 10.483, 9.301], [1.555, 5.878, 6.294], [8.259, 5.015, 11.781], [3.652, 4.265, 8.977], [3.831, 10.454, 5.417], [1.917, 5.953, 7.875], [3.85, 1.557, 8.627], [6.113, 4.17, 6.376], [2.424, 1.773, 12.1], [3.355, 5.296, 15.298], [8.738, 7.443, 14.743], [5.561, 10.266, 12.233], [1.891, 1.73, 6.27], [5.171, 9.845, 7.556], [2.042, 2.112, 10.576], [8.015, 0.734, 7.086], [0.844, 2.901, 6.774], [7.449, 7.273, 13.722], [9.223, 9.119, 5.919], [2.683, 10.059, 7.702], [0.941, 3.118, 8.388], [0.025, 8.503, 9.587], [7.891, 9.003, 9.321], [2.395, 0.167, 6.215], [1.806, 6.298, 12.073], [7.548, 8.665, 12.906], [8.362, 2.306, 6.907], [0.168, 9.843, 10.563], [4.749, 7.971, 5.498], [0.517, 7.113, 6.036], [4.431, 6.442, 5.883], [9.01, 7.965, 9.808], [0.293, 8.938, 8.035], [10.006, 1.978, 10.4], [5.069, 9.499, 5.956], [1.43, 3.043, 17.265], [6.496, 1.865, 21.345], [9.012, 0.028, 20.023], [3.48, 8.858, 23.545], [4.598, 7.109, 23.834], [5.963, 0.106, 25.306], [-0.084, 8.617, 19.471], [3.479, 5.363, 23.546], [4.595, 0.108, 23.831], [10.084, 5.436, 19.74], [5.483, 6.815, 17.269], [7.261, 8.852, 24.935], [3.48, 1.86, 23.544], [10.025, 7.198, 21.653], [8.731, 5.355, 23.546], [6.007, 1.852, 23.348], [8.405, 0.102, 25.357], [9.536, 10.234, 14.413], [8.849, 7.086, 19.853], [2.013, 8.856, 24.939], [1.003, 5.141, 21.23], [3.156, 3.61, 25.358], [6.546, 9.462, 16.664], [4.868, 3.702, 21.697], [8.405, 3.6, 25.356], [4.595, 3.611, 23.832], [8.41, 7.104, 25.363], [7.258, 1.851, 24.932], [3.963, 0.155, 19.686], [3.013, 10.097, 17.754], [1.253, 0.75, 16.092], [2.01, 1.858, 24.934], [3.48, 7.095, 20.016], [0.714, 3.609, 25.308], [8.732, 8.852, 23.545], [0.908, 8.696, 21.319], [4.852, 7.206, 21.612], [9.849, 7.104, 23.837], [9.845, 3.603, 23.832], [0.761, 8.847, 23.355], [7.26, 5.353, 24.935], [10.173, -0.159, 21.587], [6.32, 8.856, 21.194], [3.162, 7.111, 25.365], [8.815, 3.798, 20.114], [5.183, 1.919, 19.896], [8.576, 6.889, 17.78], [4.842, -0.062, 21.553], [6.008, 8.85, 23.351], [5.968, 7.104, 25.308], [3.61, 3.519, 20.058], [10.387, 8.382, 16.508], [5.964, 3.607, 25.306], [2.01, 5.359, 24.938], [2.584, 9.201, 20.273], [0.757, 1.852, 23.35], [7.366, 3.714, 21.542], [3.029, 1.68, 17.163], [6.008, 5.354, 23.35], [7.382, 7.068, 21.315], [0.758, 5.352, 23.352], [10.021, 3.747, 21.67], [9.329, 3.438, 18.121], [3.156, 0.11, 25.356], [8.73, 1.851, 23.542], [2.355, 5.278, 19.5], [0.718, 7.103, 25.313], [0.714, 0.108, 25.307], [7.817, 8.931, 19.649], [6.178, 5.382, 21.283], [3.973, 3.76, 17.82], [9.846, 0.103, 23.833], [9.472, 6.346, 16.276], [0.045, 0.898, 18.779], [6.881, 1.497, 15.018], [5.915, 4.855, 17.938], [3.361, 2.968, 12.626], [8.584, 9.286, 16.088], [9.703, 2.386, 15.36], [9.636, 5.904, 11.674], [8.128, 1.856, 19.946], [2.802, 1.755, 19.22], [2.93, 7.376, 18.004], [4.927, 8.538, 17.196], [2.208, 3.61, 21.373], [7.809, 3.364, 14.505], [3.6, 2.439, 15.325], [2.081, 6.955, 21.402], [4.237, 7.011, 14.407], [5.793, 3.976, 14.314], [0.664, 5.718, 16.476], [8.456, 4.936, 15.656], [7.437, 0.04, 21.507], [6.186, 7.261, 14.668], [4.969, 0.891, 17.504], [5.035, 8.817, 19.297], [1.354, 8.855, 17.847], [4.027, 3.836, 14.216], [6.764, 3.108, 17.23], [6.7, 1.32, 16.814], [0.229, 1.044, 14.57], [7.422, 5.243, 19.502], [4.834, 5.428, 19.726], [3.864, 8.563, 15.667], [2.417, 5.184, 17.365], [8.457, 3.651, 12.597], [10.275, 2.117, 17.424], [1.058, 1.668, 12.985]]}, "run_times": ["melt and quench of 2 cells with the learned potential PET-MAD, 64 runs (180 atoms): 2,372 to 5,645 s each on 4 vCPUs (AMD EPYC, Intel Xeon).", "r²SCAN relaxation, 128 runs (180 atoms): 135 to 1,018 s each on 16 vCPUs (AMD EPYC, Intel Xeon).", "HSE06 single point, 4 runs (180 atoms): 771 to 895 s each on 16 vCPUs (AMD EPYC)."]}